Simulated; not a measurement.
{"formula": "CaRuSn", "space_group": "P4/nmm", "property": "band gap", "method": {"name": "HSE06, without phonons or spin–orbit coupling", "program": "dft", "known_error": "In our tests HSE06 closed several narrow gaps, of up to 0.3 eV, and an optical one of 0.75 eV. A zero can also be false where the real crystal has a lower symmetry."}, "structure": {"origin_choice": 2, "cell": {"a": 4.557, "c": 6.854}, "sites": [["Ca", "2c", 0.25, 0.25, 0.2971], ["Ru", "2a", 0.75, 0.25, 0], ["Sn", "2c", 0.25, 0.25, 0.8006]], "relaxed_in": "r²SCAN", "starting_structure": "a calculated one from the Alexandria database"}, "values": {"band_gap_eV": 0.0, "band_gap_with_spin_orbit_eV": null}, "ground_state": {"method": "r²SCAN", "program": "dft", "energy_above_hull_meV_per_atom": 49, "band_gap_eV": 0.0, "band_gap_with_spin_orbit_eV": 0.0, "magnetic_order": "none"}, "notes_on_the_results": {"notes": ["HSE06 with spin–orbit coupling wasn't run, since so plain a metal would have no gap with it either."]}, "run_times": {"this_property": ["HSE06 single point with band energies (6 atoms, 108 k-points, bands at 3 k-points): 10 s on 16 vCPUs (AMD EPYC)."]}}